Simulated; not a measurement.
{"series": "Wet etching of Si(OSiH₃)(OH)₂–OSiH₃, with 6 further water molecules", "what_changes": "the etchant", "about": "These values are gathered from the members' own records, and the series may have further members that aren't given here. A pair of members is compared in the methods that have both. The methods disagree on it if two put it in opposite orders, each by more than any stated margin, and it's otherwise too close to tell if one is within that margin. Signs are counted likewise. A percentage is null where the mean size is within the margin. Agreement between methods doesn't show that they're right.", "quantities": [{"quantity": "the free-energy barrier at 25 °C, in kJ/mol, as the largest rise from the separate reactants, their complex or an intermediate", "methods_and_checks": ["Each cluster is a free molecule, whose name gives the bond that breaks after a dash, or as atoms 1 and 2 of its SMILES, and one step's rate isn't a film's etch rate. The functionals' values are def2-TZVPD single points by PySCF 2.15.1, in SMD water unless another continuum is named, on B3LYP-D4's structures, which a learned potential proposed, and with B3LYP-D4's vibrations. Any CCSD(T) is Psi4 1.11's DLPNO, with MP2's correction to the basis limit and ωB97M-V's solvation. The separate reactants are the cluster alone, and the etchant with its waters, each at 1 mol/L but for water, which is pure. Every method's barrier is along the path whose top is the lowest found by ωB97M-V, though it may start from a minimum beside that path, and every method's highest free energy is on that same path, which needn't be the lowest by the other methods. These calculations missed their check against measurements. ωB97M-V's barriers are 13 kJ/mol (17%) off on average for molecules in water, and order 49 of 53 clearly different pairs rightly, but its differences are about as far off as the measured ones are large. Against films' etch rates it's 27 kJ/mol (30%) off for Si, Ge and their compounds, and 44 (54%) too low for metals' oxides. It orders only 24 of 35 clear pairs of films rightly, and wrongly makes nitride faster than silica in dilute HF, and Ge slower than Si in H₂O₂.", {"for": ["OH⁻", "H₃O⁺ (hydrolysis)"], "about": "Water's own path also runs in such a bath, so a barrier above water's doesn't mean that this etchant slows the step."}, {"for": ["H₃O⁺ (hydrolysis)"], "about": "H₃O⁺ has to stay beside the bond, and one of its own few waters attacks, so its barrier is probably higher than in a bath. "}], "members": [{"member": "water", "note": "Associative.", "ωB97M-V": 76.8, "PBE0-D3(BJ)": 73.4, "r²SCAN-D4": 66.5, "LC-ωPBE-D3(BJ)": 74.3, "ωB97M-V in C-PCM": 81.6}, {"member": "OH⁻", "note": "Associative.", "ωB97M-V": 65.9, "PBE0-D3(BJ)": 71.5, "r²SCAN-D4": 66.9, "LC-ωPBE-D3(BJ)": 68.4, "ωB97M-V in C-PCM": 63.1}, {"member": "H₃O⁺ (hydrolysis)", "note": "Associative.", "PBE0-D3(BJ)": 83.7, "r²SCAN-D4": 77.9, "LC-ωPBE-D3(BJ)": 85.4, "ωB97M-V in C-PCM": 92.3}, {"member": "HF", "note": "Associative.", "ωB97M-V": 59.3, "PBE0-D3(BJ)": 61.7, "r²SCAN-D4": 52.1, "LC-ωPBE-D3(BJ)": 65.1, "ωB97M-V in C-PCM": 68.1}, {"member": "F⁻", "note": "Associative.", "ωB97M-V": 77.9, "PBE0-D3(BJ)": 72.7, "r²SCAN-D4": 63.7, "LC-ωPBE-D3(BJ)": 88.7, "ωB97M-V in C-PCM": 60.7}, {"member": "HF₂⁻", "note": "Associative.", "ωB97M-V": 43.6, "PBE0-D3(BJ)": 45.9, "r²SCAN-D4": 35.1, "LC-ωPBE-D3(BJ)": 46.9, "ωB97M-V in C-PCM": 51.7}, {"member": "H₃PO₄", "note": "Associative.", "ωB97M-V": 71.6, "PBE0-D3(BJ)": 71.0, "r²SCAN-D4": 66.3, "LC-ωPBE-D3(BJ)": 72.4, "ωB97M-V in C-PCM": 80.5}]}, {"quantity": "the path's highest free energy above the separate reactants at 25 °C, in kJ/mol", "methods_and_checks": ["Each cluster is a free molecule, whose name gives the bond that breaks after a dash, or as atoms 1 and 2 of its SMILES, and one step's rate isn't a film's etch rate. The functionals' values are def2-TZVPD single points by PySCF 2.15.1, in SMD water unless another continuum is named, on B3LYP-D4's structures, which a learned potential proposed, and with B3LYP-D4's vibrations. Any CCSD(T) is Psi4 1.11's DLPNO, with MP2's correction to the basis limit and ωB97M-V's solvation. The separate reactants are the cluster alone, and the etchant with its waters, each at 1 mol/L but for water, which is pure. Every method's barrier is along the path whose top is the lowest found by ωB97M-V, though it may start from a minimum beside that path, and every method's highest free energy is on that same path, which needn't be the lowest by the other methods. These calculations missed their check against measurements. ωB97M-V's barriers are 13 kJ/mol (17%) off on average for molecules in water, and order 49 of 53 clearly different pairs rightly, but its differences are about as far off as the measured ones are large. Against films' etch rates it's 27 kJ/mol (30%) off for Si, Ge and their compounds, and 44 (54%) too low for metals' oxides. It orders only 24 of 35 clear pairs of films rightly, and wrongly makes nitride faster than silica in dilute HF, and Ge slower than Si in H₂O₂.", {"for": ["OH⁻", "H₃O⁺ (hydrolysis)"], "about": "Water's own path also runs in such a bath, so a barrier above water's doesn't mean that this etchant slows the step."}, {"for": ["H₃O⁺ (hydrolysis)"], "about": "H₃O⁺ has to stay beside the bond, and one of its own few waters attacks, so its barrier is probably higher than in a bath. "}], "members": [{"member": "water", "ωB97M-V": 76.8, "PBE0-D3(BJ)": 73.4, "r²SCAN-D4": 66.5, "LC-ωPBE-D3(BJ)": 74.3, "ωB97M-V in C-PCM": 81.6}, {"member": "OH⁻", "ωB97M-V": 47.5, "PBE0-D3(BJ)": 49.5, "r²SCAN-D4": 42.5, "LC-ωPBE-D3(BJ)": 56.4, "ωB97M-V in C-PCM": 41.0}, {"member": "H₃O⁺ (hydrolysis)", "PBE0-D3(BJ)": 83.7, "r²SCAN-D4": 77.9, "LC-ωPBE-D3(BJ)": 85.4, "ωB97M-V in C-PCM": 92.3}, {"member": "HF", "ωB97M-V": 59.3, "PBE0-D3(BJ)": 61.7, "r²SCAN-D4": 52.1, "LC-ωPBE-D3(BJ)": 65.1, "ωB97M-V in C-PCM": 68.1}, {"member": "F⁻", "ωB97M-V": 77.9, "PBE0-D3(BJ)": 72.7, "r²SCAN-D4": 63.7, "LC-ωPBE-D3(BJ)": 88.7, "ωB97M-V in C-PCM": 60.7}, {"member": "HF₂⁻", "ωB97M-V": 43.6, "PBE0-D3(BJ)": 45.9, "r²SCAN-D4": 35.1, "LC-ωPBE-D3(BJ)": 46.9, "ωB97M-V in C-PCM": 51.7}, {"member": "H₃PO₄", "ωB97M-V": 71.6, "PBE0-D3(BJ)": 71.0, "r²SCAN-D4": 66.3, "LC-ωPBE-D3(BJ)": 72.4, "ωB97M-V in C-PCM": 80.5}]}, {"quantity": "the free energy of the whole reaction with the neutral reagent, between separate molecules with no explicit water at 25 °C, in kJ/mol", "methods_and_checks": ["Each cluster is a free molecule, whose name gives the bond that breaks after a dash, or as atoms 1 and 2 of its SMILES, and one step's rate isn't a film's etch rate. The functionals' values are def2-TZVPD single points by PySCF 2.15.1, in SMD water unless another continuum is named, on B3LYP-D4's structures, which a learned potential proposed, and with B3LYP-D4's vibrations. Any CCSD(T) is Psi4 1.11's DLPNO, with MP2's correction to the basis limit and ωB97M-V's solvation. The separate reactants are the cluster alone, and the etchant with its waters, each at 1 mol/L but for water, which is pure.", "Against eight measured equilibria, ωB97M-V's net reactions are 28 kJ/mol (109%) too favourable for the four in which HF replaces a borate's OH, and 6 (47%) off on average for the rest.", {"for": ["HF"], "about": "Against the NBS tables (Wagman et al., J. Phys. Chem. Ref. Data 11, Suppl. 2, 1982), ωB97M-V in SMD hydrates a lone HF 14 kJ/mol (43%) too weakly, and a water 4 kJ/mol (16%) too strongly, which by itself makes the side with HF too high."}], "members": [{"member": "water", "ωB97M-V": 6.2, "PBE0-D3(BJ)": 7.0, "r²SCAN-D4": 5.2, "LC-ωPBE-D3(BJ)": 8.9, "CCSD(T)": 8.4, "ωB97M-V in C-PCM": 6.6}, {"member": "HF", "ωB97M-V": -26.8, "PBE0-D3(BJ)": -24.6, "r²SCAN-D4": -29.7, "LC-ωPBE-D3(BJ)": -23.0, "CCSD(T)": -25.6, "ωB97M-V in C-PCM": -24.1}, {"member": "H₃PO₄", "ωB97M-V": 14.0, "PBE0-D3(BJ)": 14.1, "r²SCAN-D4": 15.2, "LC-ωPBE-D3(BJ)": 12.8, "CCSD(T)": 15.6, "ωB97M-V in C-PCM": 17.2}], "agreement": {"margin": 4.0, "all methods": {"on_each_member's_sign": {"agree": 3, "disagree": 0}, "on_each_pair's_order": {"agree": 2, "disagree": 0, "too_close_to_tell": 1}}, "PBE0-D3(BJ) against ωB97M-V": {"on_each_member's_sign": {"agree": 3, "disagree": 0}, "on_each_pair's_order": {"agree": 3, "disagree": 0}, "mean_difference": 1.03, "mean_absolute_difference_as_percent_of_the_mean_size": 6.6, "mean_absolute_difference_in_changes_between_members_as_percent_of_their_mean_size": 5.1}, "r²SCAN-D4 against ωB97M-V": {"on_each_member's_sign": {"agree": 3, "disagree": 0}, "on_each_pair's_order": {"agree": 3, "disagree": 0}, "mean_difference": -0.9, "mean_absolute_difference_as_percent_of_the_mean_size": 10.9, "mean_absolute_difference_in_changes_between_members_as_percent_of_their_mean_size": 10.0}, "LC-ωPBE-D3(BJ) against ωB97M-V": {"on_each_member's_sign": {"agree": 3, "disagree": 0}, "on_each_pair's_order": {"agree": 2, "disagree": 0, "too_close_to_tell": 1}, "mean_difference": 1.77, "mean_absolute_difference_as_percent_of_the_mean_size": 16.4, "mean_absolute_difference_in_changes_between_members_as_percent_of_their_mean_size": 12.3}, "CCSD(T) against ωB97M-V": {"on_each_member's_sign": {"agree": 3, "disagree": 0}, "on_each_pair's_order": {"agree": 3, "disagree": 0}, "mean_difference": 1.67, "mean_absolute_difference_as_percent_of_the_mean_size": 10.6, "mean_absolute_difference_in_changes_between_members_as_percent_of_their_mean_size": 2.5}, "ωB97M-V in C-PCM against ωB97M-V": {"on_each_member's_sign": {"agree": 3, "disagree": 0}, "on_each_pair's_order": {"agree": 3, "disagree": 0}, "mean_difference": 2.1, "mean_absolute_difference_as_percent_of_the_mean_size": 13.4, "mean_absolute_difference_in_changes_between_members_as_percent_of_their_mean_size": 6.9}}}]}